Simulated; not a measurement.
{"reaction": "[Cd(C₂O₄)(H₂O)₄] + C₂O₄²⁻ ⇌ [Cd(C₂O₄)₂(H₂O)₂]²⁻ + 2 H₂O", "what": "Binding of C₂O₄²⁻, to give Cd(II) with 2 × oxalate, at a net charge of −2", "ligand": {"name": "oxalate", "as_a_neutral_molecule": "C₂H₂O₄", "SMILES_without_its_movable_protons,_and_with_its_donors_numbered": "[O-:1]C(=[O:2])C([O-:3])=[O:4]"}, "about": "An equilibrium in water at 25 °C and infinite dilution, of the sort that decides what wet etches, cleans and polishes dissolve and keep in solution. A complex here has one central atom, and is given in its lowest form found, with whatever number of bound waters that has. Ions and ligands are crossed to fill series, so many of these species would really precipitate, polymerise or react further, or form too slowly to be seen, and none of that is considered.", "series": ["Binding of C₂O₄²⁻, to give M(II) with 2 × oxalate, at a net charge of −2", "Binding of L, with a charge of −2, to give Cd(II) with 2 × L, at a net charge of −2", "Binding of C₂O₄²⁻, to give Cd(II) with n × oxalate, at a net charge of +2 − 2n"], "method": {"solvent": "There are two models of the water, both inside a continuum. The fuller one gives each solute 12 explicit outer waters, beyond any that are bound to its centre. The other has no outer waters. The continuum has no hydrogen bonds, and hydrates small or highly charged ions too weakly, so without outer waters a reaction that neutralises charge is often too favourable by many powers of ten.", "structures": "The learned potential OrbMol-v2, with a cheap continuum and corrections from DFT, searched the number of bound waters, the donors, the protons' places, the shape and the conformation. The lowest forms were then relaxed in B3LYP-D4 by PySCF, in C-PCM water with SMD's radii, with def2-SVP on H to F, def2-TZVP on heavier atoms (less the main groups' f functions), and diffuse functions on N, chalcogens and halogens. They were ranked by their free energy in ωB97M-V, the main method, less 8 kJ/mol for each bound water, which is our estimate of its gain from outer waters. The lowest was given outer waters, as were any close second and any likely form with one or two more bound waters, which may last only among outer ones. The lowest of those was then taken, by that method and the potential's vibrations, or by DFT's own where those were in doubt. It's used in every method. The model with no outer waters uses the form from which that cluster was begun, which needn't be its own lowest. Except under its clusters, a species is described below as it is with no outer waters.", "outer_waters": "The learned potential searched about 250 arrangements of the outer waters on that form, and B3LYP-D4 relaxed the whole of the likeliest cluster in which the solute keeps its protons and ligands. Its vibrations are from one-sided differences of DFT's forces, less the potential's estimate of their anharmonic error. A solute X has the chemical potential of X(H₂O)₁₂, less that of (H₂O)₁₂ at a twelfth of the liquid's concentration. One minimum so stands for the liquid's many arrangements. Bound waters may come off as it relaxes, which leaves more than 12 outer ones, and those further ones are subtracted at water's own chemical potential. The solute's conformation isn't searched again among the waters, so it may keep an inner hydrogen bond that they would really open. A free ligand, or an ion with only water's ligands, usually has the mean of two or three independent searches. Any CCSD(T) value with outer waters is ωB97M-V's, plus what CCSD(T) changes in the reaction without them, in which each proton is for this counted as H₃O⁺ less H₂O. There is none if a species has another form among the waters.", "free_energies": "All methods share the terms for nuclear motion: a rigid rotor with B3LYP-D4's unscaled harmonic vibrations, from differences of its forces, with Grimme's free-rotor entropy for modes under about 100 cm⁻¹. Small imaginary wavenumbers, which waters' nearly free turns often give, count as real. The terms include the spin's multiplicity and the symmetry number, which for a complex and its clusters is that of its donors on the nearest ideal polyhedron, halved if it's chiral and its ligand isn't. A linear complex has the whole molecule's, if that is larger. Other forms, conformers and orbital degeneracy aren't counted. Solutes are at 1 mol/L, and water is the pure liquid.", "energies": "Final energies are single points by PySCF, in the def2-TZVPD basis with density fitting, in SMD's continuum of water at 25 °C, with SMD18's radii for Br and I and at least 2 Å for each metal. Elements past Kr have def2's scalar-relativistic core potentials, and there is no other relativity, no spin–orbit coupling and no counterpoise correction. The second continuum is C-PCM, with 1.2 times the van der Waals radii (1.32 Å for H, and at least 2.4 Å for metals) and no surface tensions. The values in a vacuum are on the same structures. There most ions with two or more negative charges don't bind their last electrons, which only the basis holds in. CCSD(T) is a composite estimate of its basis limit in a vacuum, with ωB97M-V's solvation energy added: Hartree–Fock in quadruple zeta, MP2's correlation extrapolated from triple and quadruple zeta (both by PySCF), and Psi4's DLPNO-CCSD(T) less its local MP2 in triple zeta, with its normal cut-offs, but for a tight one on pairs and looser ones on triples. The bases are jun-cc-pV(n+d)Z for H, B to F and Al to Cl, cc-pwCVnZ for the d block, and aug-cc-pwCVnZ less its highest diffuse shell for the heavier p block, with core potentials from Cu on. The d block's outer cores and the heavier p block's d shells are correlated, and other cores are frozen. On 14 small reactions of ours, the local approximation was 0.014 eV (0.6% of their mean size) from canonical CCSD(T) on average, and at most 0.04 eV (3%), and bound every complex a little too weakly.", "water": "With outer waters, a water molecule's chemical potential is the step from (H₂O)₁₂ to (H₂O)₁₃, by the means of about 16 searches of each. Without them, it's that of one molecule in the continuum, at 55.34 mol/L.", "properties": "Charges, spins and Wiberg's bond orders are of ωB97M-V's orbitals in SMD, in intrinsic atomic orbitals that are built on the free atoms' Hartree–Fock orbitals. The frontier levels are that calculation's too, where the lowest empty one is often a diffuse state, and the dipole is about the centre of mass.", "tests": "Of 464 species that were searched again with twice the starts, 13 came out over 14 kJ/mol lower with outer waters, which is 2.5 powers of ten in a constant, and 13 as much higher. The largest fall was 25 kJ/mol. Of 925 searches of outer waters on ions that had several, 1 ended over 25 kJ/mol above their middle one, or the lower of two. Such a stray is left out, but wouldn't be noticed in a complex with a ligand, which nearly always has only one. In 189 reactions with no outer waters, ωB97M-V/def2-QZVPPD was 2.9 kJ/mol from the main method on average (4.2% of their free energies' mean size). In 189 reactions with no outer waters, ωB97M-V by Psi4 was 0.9 kJ/mol from the main method on average (1.3% of their free energies' mean size).", "runs": "The runs below include those on rival forms, whose warnings needn't apply to the forms that are used."}, "results": [{"model": "with 12 outer waters", "equation": "[Cd(C₂O₄)(H₂O)₄] + C₂O₄²⁻ ⇌ [Cd(C₂O₄)₂(H₂O)₂]²⁻ + 2 H₂O", "known_error": "Against 553 binding constants that were measured, or follow from measured constants, ωB97M-V's values with 12 outer waters were 2.5 powers of ten off on average (50% of their mean size), with a mean error of +1.8. The other methods' average misses were: PBE0-D3(BJ) 3.3, r²SCAN-D4 2.9, CCSD(T) 2.5 (on 131). Between like-charged cases that differ only in the ion or the ligand, the 2741 changes were off by 67% of their measured mean size, and 92% of the 1754 of a power of ten or more had the right sign. Within one oxidation state, the 2708 changes were off by 67% of their measured mean size, and 92% of the 1736 of a power of ten or more had the right sign. The check of ωB97M-V, whose marks were 2 powers of ten, 50% and 85%, was missed. For the 172 with a ligand that we class, like this one, as binding by two donors, the mean error was +2.3, with a standard deviation of 1.8. For the 9 with this case's charges, the mean error was +1.2, with a standard deviation of 2.5. For the 25 with this ion, the mean error was +1.1, with a standard deviation of 2.6. For the 9 with this ligand, the mean error was +1.9, with a standard deviation of 1.5.", "scatter": "Independent searches of one solute's outer waters scatter by about 6 kJ/mol, which here is a standard deviation of about 1.5 in the value.", "log₁₀ K of binding": {"ωB97M-V": 2.0, "PBE0-D3(BJ)": 1.4, "r²SCAN-D4": 0.7, "CCSD(T)": 2.8}, "agreement": "The 4 methods agree in sign, and span 2.1, or 105% of ωB97M-V's value. They share the structures and the model of the water, whose errors aren't in that spread."}, {"model": "with no outer waters", "equation": "[Cd(C₂O₄)(H₂O)₄] + C₂O₄²⁻ ⇌ [Cd(C₂O₄)₂(H₂O)₂]²⁻ + 2 H₂O", "known_error": "Against 553 binding constants that were measured, or follow from measured constants, ωB97M-V's values with no outer waters were 9.3 powers of ten off on average (185% of their mean size), with a mean error of +9.3. The other methods' average misses were: PBE0-D3(BJ) 10.0, r²SCAN-D4 10.1, LC-ωPBE-D3(BJ) 10.4, CCSD(T) 9.1 (on 188). Between like-charged cases that differ only in the ion or the ligand, the 2741 changes were off by 121% of their measured mean size, and 93% of the 1754 of a power of ten or more had the right sign. Within one oxidation state, the 2708 changes were off by 120% of their measured mean size, and 93% of the 1736 of a power of ten or more had the right sign. The check of ωB97M-V, whose marks were 2 powers of ten, 50% and 85%, was missed. For the 172 with a ligand that we class, like this one, as binding by two donors, the mean error was +9.8, with a standard deviation of 4.6. For the 9 with this case's charges, the mean error was +9.2, with a standard deviation of 4.6. For the 25 with this ion, the mean error was +6.9, with a standard deviation of 4.5. For the 9 with this ligand, the mean error was +8.8, with a standard deviation of 1.9.", "log₁₀ K of binding": {"ωB97M-V": 9.4, "PBE0-D3(BJ)": 8.9, "r²SCAN-D4": 9.3, "LC-ωPBE-D3(BJ)": 9.6, "CCSD(T)": 10.2}, "agreement": "The 5 methods agree in sign, and span 1.3, or 14% of ωB97M-V's value. They share the structures and the model of the water, whose errors aren't in that spread.", "in_another_continuum": {"ωB97M-V in C-PCM": 13.9}}], "free_energy's_parts_kJ_per_mol": {"ωB97M-V energy in a vacuum": -368.7, "ωB97M-V SMD solvation": 325.7, "B3LYP-D4 nuclear motion, with spin and symmetry": -11.0, "total with no outer waters": -53.9, "ωB97M-V change to the model with outer waters": 42.4, "total with 12 outer waters": -11.6}, "species": [{"species": "[Cd(C₂O₄)(H₂O)₄]", "spin": "singlet", "coordination_number": 6, "shape": "octahedral", "opposite_each_other": ["H₂O and H₂O", "H₂O and carboxyl O of C₂O₄", "H₂O and carboxyl O of C₂O₄"], "bonds_to_the_centre": [{"donor": "carboxyl O of C₂O₄", "B3LYP-D4_lengths_Å": [2.272, 2.274], "ωB97M-V_bond_orders": [0.12, 0.12]}, {"donor": "H₂O", "B3LYP-D4_lengths_Å": [2.342, 2.345, 2.376, 2.377], "ωB97M-V_bond_orders": [0.1, 0.1, 0.09, 0.09]}], "ωB97M-V_charges_e": {"Cd": 1.59, "C₂O₄": -1.83, "H₂O, on average": 0.06}, "most_positive_proton": {"on": "O", "ωB97M-V_charge_e": 0.432, "B3LYP-D4_bond_length_Å": 0.971}, "ωB97M-V_levels_eV": {"highest filled": -9.617, "lowest empty": 0.412}, "ωB97M-V_dipole_D": 26.51, "ωB97M-V_SMD_solvation_energy_kJ_per_mol": -345.0, "CCSD_T1_diagnostic": 0.0144, "B3LYP-D4_zero_point_energy_kJ_per_mol": 318.8, "symmetry_number": 2, "searched": {"relaxations by the learned potential": 660, "constitutions ranked by DFT": 83, "forms that DFT began to relax": 16}, "other_forms": [{"form": "[Cd(C₂O₄)(H₂O)₅]", "spin": "singlet", "shape": "pentagonal bipyramidal", "donors": {"carboxyl O of C₂O₄": 2, "H₂O": 5}, "free_energy_above_it_with_no_outer_waters_kJ_per_mol": {"ωB97M-V": 3.5, "PBE0-D3(BJ)": 8.7, "r²SCAN-D4": 1.3, "LC-ωPBE-D3(BJ)": 10.5}}, {"form": "[Cd(C₂O₄)(H₂O)₃]", "spin": "singlet", "shape": "trigonal bipyramidal", "donors": {"carboxyl O of C₂O₄": 2, "H₂O": 3}, "free_energy_above_it_with_no_outer_waters_kJ_per_mol": {"ωB97M-V": 5.8, "PBE0-D3(BJ)": 2.6, "r²SCAN-D4": 8.8, "LC-ωPBE-D3(BJ)": 1.4}}], "forms_compared_with_outer_waters": {"about": "Each is from its own search, and as DFT left it. Their free energies are by ωB97M-V and the learned potential's vibrations, and are unsure by about 10 kJ/mol. ", "forms": [{"form": "[Cd(C₂O₄)(H₂O)₄]", "spin": "singlet", "shape": "octahedral", "donors": {"carboxyl O of C₂O₄": 2, "H₂O": 4}, "free_energy_kJ_per_mol": 0}, {"form": "[Cd(C₂O₄)(H₂O)₅]", "spin": "singlet", "shape": "capped trigonal prismatic", "donors": {"carboxyl O of C₂O₄": 2, "H₂O": 5}, "free_energy_kJ_per_mol": 12}]}, "its_clusters_with_outer_waters": [{"hydrogen_bonds_given_to_the_outer_waters": 8, "hydrogen_bonds_taken_from_them": 6, "ωB97M-V_charge_on_them_e": 0.14, "B3LYP-D4_bonds_to_the_centre_Å": {"carboxyl O of C₂O₄": [2.297, 2.325], "H₂O": [2.31, 2.35, 2.356, 2.363]}, "ωB97M-V_chemical_potential_less_that_with_no_outer_waters_kJ_per_mol": -24.0}]}, {"species": "C₂O₄²⁻", "spin": "singlet", "ωB97M-V_most_negative_donor's_charge_e": -0.78, "ωB97M-V_levels_eV": {"highest filled": -8.676, "lowest empty": 1.176}, "ωB97M-V_dipole_D": 0.0, "ωB97M-V_SMD_solvation_energy_kJ_per_mol": -932.7, "CCSD_T1_diagnostic": 0.0196, "B3LYP-D4_zero_point_energy_kJ_per_mol": 61.3, "symmetry_number": 4, "searched": {"relaxations by the learned potential": 176, "constitutions ranked by DFT": 1, "forms that DFT began to relax": 2}, "its_clusters_with_outer_waters": [{"hydrogen_bonds_given_to_the_outer_waters": 0, "hydrogen_bonds_taken_from_them": 8, "ωB97M-V_charge_on_them_e": -0.58, "ωB97M-V_chemical_potential_less_that_with_no_outer_waters_kJ_per_mol": -24.8}, {"hydrogen_bonds_given_to_the_outer_waters": 0, "hydrogen_bonds_taken_from_them": 8, "ωB97M-V_charge_on_them_e": -0.53, "ωB97M-V_chemical_potential_less_that_with_no_outer_waters_kJ_per_mol": -19.6}, {"hydrogen_bonds_given_to_the_outer_waters": 0, "hydrogen_bonds_taken_from_them": 8, "ωB97M-V_charge_on_them_e": -0.59, "ωB97M-V_chemical_potential_less_that_with_no_outer_waters_kJ_per_mol": -25.5}]}, {"species": "[Cd(C₂O₄)₂(H₂O)₂]²⁻", "spin": "singlet", "coordination_number": 6, "shape": "distorted octahedral", "opposite_each_other": ["H₂O and carboxyl O of C₂O₄", "H₂O and carboxyl O of C₂O₄", "carboxyl O of C₂O₄ and carboxyl O of C₂O₄"], "bonds_to_the_centre": [{"donor": "carboxyl O of C₂O₄", "B3LYP-D4_lengths_Å": [2.277, 2.279, 2.296, 2.297], "ωB97M-V_bond_orders": [0.12, 0.12, 0.11, 0.11]}, {"donor": "H₂O", "B3LYP-D4_lengths_Å": [2.399, 2.403], "ωB97M-V_bond_orders": [0.09, 0.08]}], "ωB97M-V_charges_e": {"Cd": 1.58, "C₂O₄, on average": -1.84, "H₂O, on average": 0.05}, "most_positive_proton": {"on": "O", "ωB97M-V_charge_e": 0.427, "B3LYP-D4_bond_length_Å": 0.971}, "ωB97M-V_levels_eV": {"highest filled": -9.389, "lowest empty": 0.677}, "ωB97M-V_dipole_D": 21.65, "ωB97M-V_SMD_solvation_energy_kJ_per_mol": -890.4, "CCSD_T1_diagnostic": 0.0164, "B3LYP-D4_zero_point_energy_kJ_per_mol": 257.2, "symmetry_number": 1.0, "searched": {"relaxations by the learned potential": 308, "constitutions ranked by DFT": 32, "forms that DFT began to relax": 9}, "other_forms": [{"form": "[Cd(C₂O₄)₂(H₂O)]²⁻", "spin": "singlet", "shape": "trigonal bipyramidal", "donors": {"carboxyl O of C₂O₄": 4, "H₂O": 1}, "free_energy_above_it_with_no_outer_waters_kJ_per_mol": {"ωB97M-V": -0.3, "PBE0-D3(BJ)": -4.7, "r²SCAN-D4": 1.3, "LC-ωPBE-D3(BJ)": -5.2}}, {"form": "[Cd(C₂O₄)₂(H₂O)₃]²⁻", "spin": "singlet", "shape": "octahedral", "donors": {"carboxyl O of C₂O₄": 3, "H₂O": 3}, "free_energy_above_it_with_no_outer_waters_kJ_per_mol": {"ωB97M-V": 27.1, "PBE0-D3(BJ)": 23.9, "r²SCAN-D4": 21.0, "LC-ωPBE-D3(BJ)": 30.6}}], "B3LYP-D4_harmonic_wavenumbers_cm⁻¹": "19 23 27 40 49 60 69 74 85 89 92 100 107 160 174 186 215 228 249 350 350 374 390 458 468 486 487 497 498 569 570 768 769 860 861 888 889 1333 1336 1440 1446 1577 1578 1626 1634 1636 1638 3753 3754 3831 3832", "B3LYP-D4_atoms_Å": "Cd 0.000 0.000 0.000; O -1.201 1.845 0.581; C -1.379 2.043 1.826; O -2.013 2.993 2.316; C -0.742 0.989 2.817; O -0.097 0.025 2.294; O -0.908 1.164 4.037; O 2.146 0.728 -0.371; C 2.995 -0.165 -0.686; O 4.198 0.039 -0.925; C 2.466 -1.652 -0.780; O 1.233 -1.842 -0.530; O 3.278 -2.541 -1.091; O -0.532 0.538 -2.276; O -1.900 -1.471 -0.023; H -2.058 -1.844 -0.906; H -0.213 -0.161 -2.870; H -2.708 -0.977 0.186; H -1.492 0.567 -2.421", "its_clusters_with_outer_waters": [{"hydrogen_bonds_given_to_the_outer_waters": 4, "hydrogen_bonds_taken_from_them": 9, "ωB97M-V_charge_on_them_e": -0.34, "B3LYP-D4_bonds_to_the_centre_Å": {"carboxyl O of C₂O₄": [2.308, 2.313, 2.328, 2.337], "H₂O": [2.322, 2.349]}, "ωB97M-V_chemical_potential_less_that_with_no_outer_waters_kJ_per_mol": -23.0}], "the_first_cluster's_B3LYP-D4_atoms_Å": "Cd 0.000 0.000 0.000; O -0.750 2.085 0.742; C -0.604 2.349 1.981; O -0.977 3.392 2.538; C 0.106 1.237 2.837; O 0.282 0.116 2.293; O 0.455 1.538 4.003; O 2.313 0.074 -0.248; C 2.885 -1.008 -0.546; O 4.122 -1.158 -0.677; C 1.973 -2.268 -0.777; O 0.736 -2.121 -0.538; O 2.510 -3.319 -1.173; O -0.235 0.781 -2.174; O -2.137 -0.954 0.198; H -2.208 -1.647 -0.493; H -0.993 0.325 -2.624; H -2.736 -0.215 -0.062; H -0.461 1.740 -2.129; O -1.128 1.300 6.270; H -0.518 1.289 5.500; H -0.552 1.435 7.038; O -1.446 -5.491 -2.405; H -1.391 -5.640 -3.361; H -0.515 -5.579 -2.076; O -2.107 3.711 5.094; H -1.663 3.584 4.228; H -1.835 2.923 5.610; O -2.189 -0.689 -3.358; H -2.018 -1.518 -2.843; H -3.079 -0.409 -3.093; O -3.344 1.474 -0.256; H -3.363 1.724 -1.192; H -2.509 1.858 0.084; O 1.059 -5.620 -1.336; H 1.669 -6.254 -1.742; H 1.562 -4.765 -1.296; O -0.673 3.452 -1.624; H -1.536 3.833 -1.845; H -0.755 3.161 -0.686; O 5.746 1.001 -0.184; H 5.154 0.230 -0.364; H 6.641 0.665 -0.339; O 2.241 -0.329 4.955; H 1.597 0.351 4.632; H 2.989 0.180 5.301; O -1.582 -2.818 -1.788; H -0.674 -2.704 -1.425; H -1.641 -3.770 -2.045; O 2.942 -1.919 2.768; H 3.784 -2.338 2.996; H 2.724 -1.356 3.548; O 5.773 -3.310 -1.056; H 5.092 -2.606 -0.939; H 5.262 -4.109 -1.249"}], "run_times": ["a search by a learned potential (OrbMol-v2, with a cheap continuum), with single points by B3LYP-D4 in C-PCM water in PySCF (22 atoms): 395 s on 16 vCPUs (AMD EPYC).", "relaxation of the likeliest forms by B3LYP-D4 in C-PCM water, in PySCF, 4 runs (19 to 25 atoms): 220 to 1,057 s each on 8 vCPUs (AMD EPYC).", "a search by a learned potential (OrbMol-v2, with a cheap continuum), with single points and forces by B3LYP-D4 in C-PCM water in PySCF, 3 runs (22 to 28 atoms): 602 to 789 s each on 16 vCPUs (AMD EPYC).", "a search by a learned potential (OrbMol-v2, with a cheap continuum), with single points by B3LYP-D4 in C-PCM water in PySCF, 2 runs (3 to 6 atoms): 18 to 52 s each on 8 vCPUs (AMD EPYC).", "relaxation of the likeliest forms by B3LYP-D4 in C-PCM water, in PySCF, 2 runs (3 to 6 atoms): 17 to 27 s each on 4 vCPUs (AMD EPYC).", "vibrations by B3LYP-D4 in C-PCM water, in PySCF, 2 runs (3 to 6 atoms): 5 to 36 s each on 4 vCPUs (AMD EPYC).", "def2-TZVPD single points in PySCF, in four functionals in SMD water, and in ωB97M-V also in C-PCM and a vacuum, 9 runs (3 to 22 atoms): 11 to 783 s each on 4 vCPUs (AMD EPYC, Intel Xeon).", "def2-TZVPD single points in PySCF, in four functionals in SMD water, and in ωB97M-V also in C-PCM and a vacuum, 4 runs (19 to 25 atoms): 525 to 939 s each on 8 vCPUs (AMD EPYC, Intel Xeon).", "vibrations by B3LYP-D4 in C-PCM water, in PySCF, 7 runs (16 to 22 atoms): 288 to 847 s each on 16 vCPUs (AMD EPYC, Intel Xeon).", "a search of outer waters by a learned potential (OrbMol-v2, with a cheap continuum), 6 runs (42 to 58 atoms): 415 to 1,377 s each on 32 vCPUs (AMD EPYC, Intel Xeon).", "relaxation with outer waters by B3LYP-D4 in C-PCM water, in PySCF, 6 runs (42 to 58 atoms): 591 to 2,362 s each on 16 vCPUs (AMD EPYC, Intel Xeon).", "def2-TZVPD single points in PySCF, in three functionals in SMD water, 3 runs (55 to 58 atoms): 1,001 to 1,006 s each on 32 vCPUs (AMD EPYC, Intel Xeon).", "vibrations with outer waters by B3LYP-D4 in C-PCM water, in PySCF, 9 runs (42 to 55 atoms): 1,340 to 2,018 s each on 32 vCPUs (AMD EPYC, Intel Xeon).", "def2-TZVPD single points in PySCF, in three functionals in SMD water, 3 runs (42 atoms): 539 to 714 s each on 16 vCPUs (AMD EPYC).", "relaxation of the likeliest forms by B3LYP-D4 in C-PCM water, in PySCF (25 atoms): 956 s on 16 vCPUs (AMD EPYC).", "a search for forms with more bound waters by a learned potential (OrbMol-v2, with a cheap continuum), with single points by B3LYP-D4 in C-PCM water in PySCF (22 atoms): 85 s on 8 vCPUs (AMD EPYC)."]}